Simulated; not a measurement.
{"formula": "Ca4CuAg", "space_group": "C2/c", "property": "orbital make-up of the electronic states", "method": {"name": "r²SCAN, with Löwdin's projections of the states", "program": "our DFT code", "known_error": "In our tests on 61 crystals, our DFT code and VASP agreed within 0.05 eV on a centre and 1 point on a share nine times in ten, but another choice of orbitals often changes a share by 10 to 60% of itself, and typically moves a centre by 0.1 eV, or by 0.3 for an early metal's d and 0.7 for a metal's p."}, "notes": ["Our DFT code projects the states on free atoms' orbitals, made orthogonal by Löwdin's method, and our own script averages over energy, so counts and shares are approximate.", "A shell's centre is the mean energy of the middle 80% of its filled states, over all its element's atoms, and its marks are the means around their 10% and 90% points. Its count includes its share of the bonds, so a formally empty shell has one too.", "Energies are from the Fermi level, and states are counted down to −12 eV. A shell may have gaps between its marks, so its centre is a mean and needn't be a level. Weight in a distant band can pull a mark far out, and the centre too.", "Densities of states are of both spins, and are converged to about 5%, except beside narrow peaks and in dips. Those at the Fermi level are averaged over about 0.1 eV, so beside a steep edge they take in its tail.", "The empty d shell of Ca is projected on for the shares, and not for the counts.", "The d shell of Ca is wide enough to take in part of the neighbours' states, so its weight at the Fermi level can be too high."], "caution": "Some of these results are doubtful; see the notes after them.", "structure": {"cell": {"a": 9.465, "b": 13.861, "c": 6.764, "beta": 124}, "sites": [["Ca", "8f", 0.1242, 0.1792, 0.0971], ["Ca", "8f", 0.2024, 0.4399, 0.2713], ["Cu", "4e", 0, 0.0005, 0.25], ["Ag", "4e", 0, 0.6346, 0.25]], "relaxed_in": "r²SCAN", "starting_structure": "a calculated one from the Alexandria database"}, "values": {"filled_shells": {"Cu 3d": {"electrons_per_atom": 9.9, "centre_eV": -2.97, "lower_mark_eV": -3.1, "upper_mark_eV": -2.8}, "Ag 4d": {"electrons_per_atom": 9.9, "centre_eV": -5.11, "lower_mark_eV": -5.2, "upper_mark_eV": -5.0}}, "states_at_the_fermi_level_per_eV_per_atom": 0.7, "mean_states_per_eV_per_atom_in_ranges_from_the_fermi_level": {"−1.5 to 0 eV": 0.49, "−0.3 to 0 eV": 0.64, "0 to 0.3 eV": 0.81, "0 to 1.5 eV": 1.01}, "shares_at_the_fermi_level_percent": {"Ca 3d": 55, "Cu 3d": 1, "Ag 4d": 1, "the rest": 44}, "states_at_the_fermi_level_per_eV_per_atom_of_its_element": {"Ca 3d": 0.57, "Cu 3d": 0.042, "Ag 4d": 0.026}}, "ground_state": {"method": "r²SCAN", "program": "our DFT code", "energy_above_hull_meV_per_atom": 50, "magnetic_order": "none"}, "notes_on_the_results": {"notes": ["Within 1.5 eV of the Fermi level the density of states, per eV and atom and averaged over about 0.1 eV, is highest (1.24) at +1.10 eV. Within 1.5 eV of the Fermi level it is lowest (0.38) at −1.40 eV.", "The rest of the states lies in shells that aren't named, such as most elements' outer s, or in no orbital, as between the atoms. At the Fermi level it is so large that the named shells are a poor description. Most metals' empty p shells aren't projected on, so their neighbours' counts and shares take in part of that weight."]}, "run_times": {"this_property": ["Our DFT code, r²SCAN single point with density of states, 2 runs (12 atoms, 6×6×6 k-mesh, 11×11×11 k-mesh for the density of states): 70 to 74 s each on 16 vCPUs (AMD EPYC).", "Of these, the runs added for the analysis of the shells (methods run: r²SCAN) used 20 vCPU-minutes.", "Of these, the runs added for the analysis of the Fermi level (methods run: r²SCAN) used 19 vCPU-minutes.", "A calculation may also rest on runs that weren't added for it."]}}